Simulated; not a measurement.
{"material": "amorphous SiO₂/largely crystalline HfO₂ with an oxide layer of 75% Y and 25% Nb", "family": "dipole layers between amorphous silica and largely crystalline hafnia", "design": {"dopant": "Nb", "codopant": "Y", "share": 75}, "added_cations_1e14_per_cm2": {"Nb": 1.81, "Y": 5.44}, "method": "Learned potentials made this structure. NEP89 quenched the two films, and PET-MAD relaxed them, and then, with every mass set to 25 u, melted the middle of the stack at 5000 K, held it at 3200 K for 4.5 ps, cooled it to 1400 K in 9 ps and then to 100 K, and relaxed it. r²SCAN at 500 eV (PAW, Γ point, dipole correction) then relaxed it for up to 12 steps, towards 0.12 eV/Å. Atoms tagged 0 stayed where the potentials put them, and those tagged 2 moved as one body. The undoped stacks' and crystalline oxides' values were calculated beforehand in the DFT code, with the same PAW files. A threshold shift is the vacuum step of a blank, which is the same stack with a layer of HfO₂, less this stack's.", "check_against_measurements": "This method missed its check: for six elements, differences between mean shifts were 0.32 V off, where 0.25 was allowed and predicting no change gives 0.44. That supports a large change's direction, and not its size. The other quantities are unchecked. No measured shift was compared for Nb. Measured with Y alone, in other stacks: −0.14 V for 0.1 nm of its oxide, and −0.22 V for 0.7 nm (Zheng et al., IEEE Transactions on Electron Devices, 2022).", "limits": "There is no silicon channel, gate metal or fixed charge, and the layer was put at the interface by hand. The potentials have no explicit long-range electrostatics. PET-MAD's energies favour large dipoles more than r²SCAN's do, so it probably exaggerates differences between layers. The slab's free faces can set its gap. The melt's height is fixed by an assumed volume for each oxide, which the added thickness mostly repeats.", "note": "This is one small glass. Its step scatters from glass to glass by 0.6 to 1.2 V, depending on the layer, so only the mean of many is a prediction. A state's shares are as the DFT code divides it among the atoms, and another division would give other shares.", "zero_of_the_shifts": "The blank only adds HfO₂ to HfO₂, which should shift nothing, yet its vacuum step lies 0.26 ± 0.05 V from that of the stack with no layer, for an unknown cause. So the zero of these shifts is unsure by about that much, and those from the blank were mostly more negative than the measured ones.", "threshold_shift_of_all_cells_V": {"mean": -0.374, "standard_error": 0.071, "cells": 128, "mean_from_the_stack_with_no_layer": -0.109}, "r2SCAN": {"vacuum_step_hafnia_less_silica_eV": -1.855, "slab_gap_eV": 3.137, "highest_filled_state_shares": {"O": 0.95, "Si": 0.04, "Hf": 0.0, "Nb": 0.0, "Y": 0.01}, "lowest_empty_state_shares": {"O": 0.33, "Si": 0.0, "Hf": 0.04, "Nb": 0.59, "Y": 0.03}, "threshold_shift_V": 0.71, "largest_force_left_eV_per_angstrom": 0.118, "dopants": {"Nb": {"effective_coordination_number": 4.9, "oxygen_bond_angstrom": 1.945, "share_of_its_oxygens_on_Si": 0.36, "share_of_its_oxygens_on_Hf": 0.45}, "Y": {"effective_coordination_number": 5.23, "oxygen_bond_angstrom": 2.273, "share_of_its_oxygens_on_Si": 0.46, "share_of_its_oxygens_on_Hf": 0.46}}, "Si_O_Si_bridges": 42, "oxygens_on_one_Si": 12, "O_O_bonds": 0}, "structure_from_the_learned_potentials": {"cell_angstrom": [10.5, 10.5, 29.0], "elements": "O O O O O O O O O Si O O Si Si O Si Si Si O O O O O O O Si O O O O O Si O O O O O O O O O O Si Si Si O Si O O O Si O O O Si Si O O Si Si Si O Si O Si Si O O Si O Si Si O Hf O O Hf Hf Hf O O Hf Hf O O O O Hf O O O O Hf Hf Hf Hf Hf O O O O Hf Hf O O O Hf O Hf O O O Hf Hf O O Hf O O Hf O Hf O O O Hf Hf O O O O O O Hf O O O O O O O O O O O O O O Nb Y O Y Y Y O Nb Y Y O O O O O O O O", "tags": "0110111011010100010100100010011100100001110011011111110100010000010011112111221212211112112211111122211222221222112122222212122111112212221211111111111111111111111111", "positions_angstrom": [[2.528, 2.356, 7.65], [2.506, 8.033, 11.176], [9.746, 0.109, 10.779], [9.384, 2.866, 5.377], [3.965, 0.542, 15.062], [0.182, 3.887, 11.478], [6.585, 6.383, 14.955], [5.701, 1.542, 8.035], [4.28, 1.716, 10.291], [1.657, 7.509, 9.838], [9.777, 0.232, 5.647], [1.282, 5.984, 10.238], [1.121, 2.605, 8.424], [10.345, 0.251, 12.305], [4.651, 5.591, 5.108], [5.046, 5.304, 8.262], [5.757, 1.38, 6.423], [9.589, 9.371, 9.697], [10.267, 6.33, 7.463], [6.811, 2.02, 12.3], [6.161, 8.542, 7.765], [0.676, 4.146, 8.267], [2.967, 9.18, 13.63], [8.3, 8.687, 6.096], [2.06, 7.514, 8.248], [2.782, 2.344, 6.032], [0.66, 9.377, 12.703], [6.246, 7.569, 5.322], [6.214, 5.723, 7.23], [8.401, 8.423, 10.268], [0.406, 8.497, 9.891], [10.428, 5.365, 10.883], [2.756, 3.814, 5.344], [6.211, 10.37, 5.948], [6.434, 0.359, 10.236], [10.495, 1.789, 7.583], [9.468, 9.701, 8.101], [2.093, 6.323, 5.938], [4.251, 1.66, 5.809], [4.392, 9.744, 9.066], [1.382, 2.214, 9.955], [5.83, 5.024, 12.728], [6.706, 8.83, 6.268], [8.045, 3.649, 5.964], [1.905, 8.317, 12.674], [4.933, 0.167, 12.581], [3.29, 5.213, 5.926], [7.25, 9.692, 12.284], [9.275, 0.456, 13.515], [4.548, 6.842, 8.847], [4.41, 9.935, 13.912], [5.411, 4.397, 9.502], [5.87, 8.138, 10.533], [8.42, 4.996, 13.723], [1.117, 7.121, 6.977], [6.363, 0.55, 11.84], [1.428, 1.684, 5.383], [7.371, 4.934, 5.136], [9.78, 4.975, 8.229], [1.403, 2.791, 11.474], [6.162, 5.963, 5.625], [6.855, 2.518, 5.987], [9.676, 9.382, 6.531], [8.59, 4.231, 7.404], [10.389, 1.69, 5.951], [5.206, 8.299, 9.039], [3.717, 4.89, 7.456], [0.492, 8.458, 6.285], [7.222, 8.293, 11.354], [9.286, 5.286, 9.733], [5.088, 0.739, 9.342], [6.962, 5.85, 13.482], [3.49, 9.127, 23.893], [3.476, 4.364, 17.596], [9.806, 2.629, 15.819], [1.545, 7.012, 13.579], [1.741, 2.726, 23.462], [1.742, 7.975, 23.46], [0.437, 3.839, 16.767], [6.993, 6.686, 23.829], [5.447, 8.872, 14.523], [3.49, 5.311, 22.362], [5.242, 7.974, 23.461], [1.964, 8.376, 19.2], [9.281, 7.65, 14.682], [9.974, 6.344, 12.072], [6.943, 5.322, 20.254], [10.495, 0.062, 22.361], [0.346, 0.254, 20.176], [9.95, 7.566, 18.731], [10.489, 3.877, 23.886], [5.24, 9.442, 22.073], [1.761, 1.679, 19.636], [5.273, 1.585, 19.688], [5.427, 6.576, 19.783], [9.22, 7.35, 16.715], [6.824, 4.091, 17.576], [10.211, 5.725, 16.089], [10.492, 6.687, 23.829], [3.493, 1.437, 23.835], [1.742, 4.191, 22.071], [6.955, 9.499, 18.6], [3.508, 9.538, 18.433], [8.744, 9.446, 22.069], [1.744, 1.464, 21.881], [8.745, 6.716, 21.874], [8.741, 2.724, 23.455], [10.492, 9.129, 23.886], [0.125, 9.547, 18.608], [6.989, 3.875, 23.882], [5.238, 1.462, 21.875], [6.993, 1.436, 23.826], [8.67, 6.311, 19.772], [1.648, 6.474, 19.682], [5.241, 6.714, 21.877], [7.382, 8.379, 16.711], [5.24, 2.725, 23.456], [8.741, 4.194, 22.067], [8.747, 1.466, 21.873], [10.491, 5.31, 22.36], [1.744, 6.713, 21.877], [6.992, 0.059, 22.36], [1.817, 0.273, 17.901], [3.492, 3.878, 23.888], [0.134, 8.928, 16.591], [6.991, 5.311, 22.36], [3.492, 0.06, 22.366], [10.471, 5.49, 20.264], [4.971, 8.108, 18.536], [3.511, 2.811, 19.251], [3.527, 5.799, 20.13], [3.479, 0.291, 20.136], [1.744, 9.439, 22.069], [8.743, 7.977, 23.457], [6.678, 0.146, 20.226], [3.491, 6.686, 23.832], [10.492, 1.436, 23.832], [5.239, 4.192, 22.066], [5.332, 5.419, 18.034], [6.992, 9.127, 23.886], [6.684, 2.798, 18.994], [3.783, 5.587, 15.93], [7.003, 3.294, 15.755], [8.771, 10.104, 18.338], [5.246, 0.227, 18.088], [1.787, 5.367, 18.048], [7.365, 7.229, 12.578], [4.625, 3.02, 14.123], [10.174, 6.008, 13.947], [8.401, 2.503, 14.195], [6.829, 0.862, 14.942], [2.922, 4.504, 14.224], [5.019, 3.439, 11.366], [5.104, 7.328, 16.188], [2.306, 3.429, 16.17], [5.362, 2.029, 15.42], [1.81, 9.98, 15.66], [7.667, 9.27, 14.481], [3.275, 8.818, 16.565], [0.88, 1.525, 12.391], [4.907, 2.932, 17.016], [8.272, 5.559, 17.882], [2.737, 3.497, 12.078], [0.727, 4.511, 14.16], [7.226, 7.797, 19.673], [0.678, 2.877, 18.535]]}, "structure_after_r2SCAN": {"cell_angstrom": [10.5, 10.5, 29.0], "elements": "O O O O O O O O O Si O O Si Si O Si Si Si O O O O O O O Si O O O O O Si O O O O O O O O O O Si Si Si O Si O O O Si O O O Si Si O O Si Si Si O Si O Si Si O O Si O Si Si O Hf O O Hf Hf Hf O O Hf Hf O O O O Hf O O O O Hf Hf Hf Hf Hf O O O O Hf Hf O O O Hf O Hf O O O Hf Hf O O Hf O O Hf O Hf O O O Hf Hf O O O O O O Hf O O O O O O O O O O O O O O Nb Y O Y Y Y O Nb Y Y O O O O O O O O", "tags": "0110111011010100010100100010011100100001110011011111110100010000010011112111221212211112112211111122211222221222112122222212122111112212221211111111111111111111111111", "positions_angstrom": [[2.528, 2.356, 7.65], [2.538, 8.081, 11.074], [9.797, 0.071, 10.73], [9.384, 2.866, 5.377], [3.986, 0.671, 14.86], [0.188, 3.894, 11.49], [6.64, 6.33, 14.973], [5.701, 1.542, 8.035], [4.304, 1.716, 10.268], [1.657, 7.477, 9.813], [9.777, 0.232, 5.647], [1.345, 5.94, 10.238], [1.121, 2.605, 8.424], [10.385, 0.277, 12.237], [4.651, 5.591, 5.108], [5.046, 5.304, 8.262], [5.757, 1.38, 6.423], [9.578, 9.319, 9.674], [10.267, 6.33, 7.463], [6.935, 2.064, 12.128], [6.161, 8.542, 7.765], [0.676, 4.146, 8.267], [3.07, 9.255, 13.435], [8.3, 8.687, 6.096], [2.06, 7.514, 8.248], [2.782, 2.344, 6.032], [0.733, 9.445, 12.706], [6.246, 7.569, 5.322], [6.214, 5.723, 7.23], [8.36, 8.399, 10.211], [0.344, 8.378, 9.893], [10.454, 5.36, 10.846], [2.756, 3.814, 5.344], [6.211, 10.37, 5.948], [6.469, 0.343, 10.116], [10.495, 1.789, 7.583], [9.468, 9.701, 8.101], [2.093, 6.323, 5.938], [4.251, 1.66, 5.809], [4.362, 9.746, 9.035], [1.369, 2.202, 9.949], [5.78, 5.088, 12.723], [6.706, 8.83, 6.268], [8.045, 3.649, 5.964], [1.977, 8.38, 12.57], [5.013, 0.287, 12.44], [3.29, 5.213, 5.926], [7.298, 9.734, 12.172], [9.301, 0.504, 13.415], [4.544, 6.835, 8.845], [4.474, 10.054, 13.756], [5.447, 4.399, 9.487], [5.82, 8.17, 10.528], [8.439, 5.044, 13.581], [1.117, 7.121, 6.977], [6.447, 0.596, 11.7], [1.428, 1.684, 5.383], [7.371, 4.934, 5.136], [9.78, 4.975, 8.229], [1.424, 2.808, 11.446], [6.162, 5.963, 5.625], [6.855, 2.518, 5.987], [9.676, 9.382, 6.531], [8.59, 4.231, 7.404], [10.389, 1.69, 5.951], [5.182, 8.304, 9.02], [3.717, 4.89, 7.456], [0.492, 8.458, 6.285], [7.195, 8.297, 11.312], [9.29, 5.266, 9.729], [5.077, 0.727, 9.306], [6.966, 5.879, 13.449], [3.442, 9.493, 23.514], [3.452, 4.69, 17.374], [9.956, 2.656, 15.478], [1.594, 7.072, 13.444], [1.693, 3.092, 23.083], [1.694, 8.341, 23.081], [0.49, 3.986, 16.369], [6.945, 7.052, 23.45], [5.531, 8.999, 14.339], [3.442, 5.677, 21.983], [5.193, 8.34, 23.082], [1.949, 8.727, 18.826], [9.295, 7.749, 14.432], [9.971, 6.413, 11.953], [6.888, 5.707, 19.906], [10.447, 0.427, 21.983], [0.302, 0.57, 19.803], [9.947, 7.905, 18.42], [10.441, 4.242, 23.507], [5.192, 9.807, 21.694], [1.728, 1.976, 19.282], [5.248, 1.968, 19.297], [5.392, 6.966, 19.428], [9.187, 7.531, 16.455], [6.785, 4.431, 17.243], [10.121, 5.841, 15.879], [10.444, 7.053, 23.45], [3.444, 1.802, 23.456], [1.694, 4.556, 21.692], [6.923, 9.856, 18.224], [3.456, 9.88, 18.021], [8.696, 9.811, 21.69], [1.695, 1.83, 21.502], [8.696, 7.082, 21.496], [8.693, 3.09, 23.076], [10.444, 9.494, 23.508], [0.082, 9.889, 18.205], [6.94, 4.241, 23.503], [5.19, 1.828, 21.496], [6.944, 1.801, 23.447], [8.622, 6.673, 19.446], [1.583, 6.825, 19.291], [5.193, 7.079, 21.498], [7.413, 8.61, 16.445], [5.192, 3.091, 23.077], [8.693, 4.559, 21.688], [8.699, 1.831, 21.494], [10.443, 5.676, 21.981], [1.696, 7.078, 21.498], [6.944, 0.425, 21.981], [1.769, 0.594, 17.502], [3.443, 4.244, 23.509], [0.059, 9.205, 16.223], [6.942, 5.676, 21.981], [3.443, 0.426, 21.987], [10.424, 5.836, 19.904], [4.968, 8.511, 18.182], [3.471, 3.158, 18.954], [3.479, 6.157, 19.742], [3.459, 0.625, 19.744], [1.696, 9.805, 21.69], [8.695, 8.343, 23.078], [6.607, 0.499, 19.834], [3.443, 7.051, 23.453], [10.444, 1.802, 23.453], [5.191, 4.558, 21.687], [5.294, 5.806, 17.725], [6.944, 9.492, 23.507], [6.69, 3.199, 18.728], [3.751, 5.859, 15.653], [7.084, 3.364, 15.594], [8.732, 10.468, 17.955], [5.228, 0.65, 17.615], [1.732, 5.688, 17.693], [7.323, 7.252, 12.541], [4.716, 3.061, 14.002], [10.21, 6.115, 13.812], [8.404, 2.608, 13.998], [6.842, 0.989, 14.818], [3.034, 4.661, 14.023], [5.059, 3.441, 11.327], [5.084, 7.526, 15.959], [2.422, 3.614, 15.961], [5.38, 2.122, 15.363], [1.726, 10.216, 15.272], [7.761, 9.503, 14.354], [3.184, 9.039, 16.239], [0.934, 1.535, 12.369], [4.951, 3.327, 16.798], [8.206, 5.928, 17.587], [2.766, 3.521, 11.992], [0.819, 4.646, 14.1], [7.199, 8.181, 19.336], [0.646, 3.169, 18.207]]}, "run_times": ["melt and quench of 2 cells with the learned potential PET-MAD, 64 runs (166 atoms): 2,129 to 5,341 s each on 4 vCPUs (AMD EPYC, Intel Xeon).", "r²SCAN relaxation, 128 runs (166 atoms): 112 to 781 s each on 16 vCPUs (AMD EPYC, Intel Xeon).", "HSE06 single point, 4 runs (166 atoms): 390 to 720 s each on 16 vCPUs (AMD EPYC, Intel Xeon)."]}